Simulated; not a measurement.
{"formula": "V6F13", "space_group": "P-1", "property": "relaxed structure and formation energy", "method": {"name": "r²SCAN+U (U = 1 eV on V)", "program": "dft", "known_error": "On oxides and halides with a U in our tests, it missed measured formation enthalpies by 0.03 eV per atom and volumes by 1% on average. Its competing phases and elements may have used any of our builds. Put on one zero, their energies agreed within 0.13 meV per atom in nine of ten, but about one magnetic run in fifty ended in another state."}, "notes": ["The hull is built from a list of measured and predicted phases of these elements, in the same method. Most of those were relaxed by a learned potential and then loosely by DFT, which in a few left the potential's cell as it was.", "The energies of the metals with a U, and of O₂, F₂ and Cl₂, each have a shift that is fitted to measured formation enthalpies.", "In our tests on fluorides of Cr and Co, the method favoured the metal's higher valence by about 0.2 eV per metal atom, which bears on the energy above the hull.", "A label such as V1 counts that element's sites, in the structure's order.", "The formation energy is relative to V's fitted energy and F₂'s fitted energy.", "In our tests on five chlorides and bromides, the gap in r²SCAN with a U was up to 1.5 eV too narrow. We have tested no fluoride, whose gap may be several eV too narrow.", "r²SCAN+U can choose the wrong magnetic order, or give one to a crystal that really has none."], "caution": "Some of these results are doubtful; see the notes after them.", "values": {"formation_energy_eV_per_atom": -2.973, "energy_above_hull_meV_per_atom": 66, "band_gap_eV": 0.12, "gap_is_direct": true, "least_direct_gap_eV": 0.12, "density_g_per_cm3": 3.43, "volume_Å3_per_atom": 14.08, "magnetic_order": "ferrimagnetic", "kind_of_order_is_decided_in_this_method": false, "net_moment_μB_per_formula_unit": 5.0, "dimensions_of_bonding": 3, "is_polar": false, "nearest_neighbours_Å": {"V–F": 1.93}, "neighbours": {"V1, V3 and V5": "6 F at 1.93 to 2.11 Å [VF₆ octahedron, angles 76 to 102°]", "V2, V4 and V6": "6 F at 2.07 to 2.10 Å [VF₆ octahedron, angles 77 to 100°]", "F1, F2, F3, F5, F6, F8, F9, F11, F12 and F13": "3 V at 2.06 to 2.11 Å", "F4": "2 V at 1.98 Å (105° apart)", "F7 and F10": "2 V at 1.93 to 1.97 Å (136 to 143° apart)"}, "shortest_distances_of_other_pairs_Å": {"V–V": 2.79}, "lowest_mixture_of_other_formulas": [{"formula": "VF2", "space_group": "P4_2/mnm", "share_of_atoms": 0.789, "formation_energy_eV_per_atom": -2.998, "structure_is_from": "the Materials Project"}, {"formula": "VF3", "space_group": "R-3c", "share_of_atoms": 0.21, "formation_energy_eV_per_atom": -3.192}], "energy_above_that_mixture_meV_per_atom": 66}, "structure": {"cell": {"a": 7.879, "b": 7.978, "c": 10.214, "alpha": 71.18, "beta": 75.88, "gamma": 62.35}, "sites": [["V", "2i", 0.0403, 0.0824, 0.2517], ["V", "2i", 0.1377, 0.2781, 0.5028], ["V", "2i", 0.2193, 0.4297, 0.0183], ["V", "2i", 0.2492, 0.4886, 0.731], ["V", "2i", 0.315, 0.6434, 0.2488], ["V", "2i", 0.4227, 0.8448, 0.4964], ["F", "2i", 0.0276, 0.7233, 0.6259], ["F", "2i", 0.0524, 0.4198, 0.8913], ["F", "2i", 0.1124, 0.5569, 0.3882], ["F", "2i", 0.1044, 0.8787, 0.1543], ["F", "2i", 0.1665, -0.003, 0.6117], ["F", "2i", 0.1803, 0.6791, 0.8556], ["F", "2i", 0.23, 0.1807, 0.1353], ["F", "2i", 0.2596, 0.8426, 0.3643], ["F", "2i", 0.3159, 0.2865, 0.6198], ["F", "2i", 0.3526, 0.4797, 0.1262], ["F", "2i", 0.3987, 0.1276, 0.3966], ["F", "2i", 0.45, 0.306, 0.8726], ["F", "2i", 0.4706, 0.567, 0.6219]], "relaxed_in": "r²SCAN+U (U = 1 eV on V)", "before_relaxation": {"source": "a calculated one from the Materials Project", "space_group": "P-1", "cell": {"a": 8.128, "b": 8.175, "c": 10.584, "alpha": 72.2, "beta": 75.68, "gamma": 61.91}, "sites": [["V", "2i", 0.0449, 0.0737, 0.2457], ["V", "2i", 0.1343, 0.28, 0.5018], ["V", "2i", 0.2188, 0.4249, 0.0221], ["V", "2i", 0.2414, 0.4973, 0.7278], ["V", "2i", 0.3219, 0.6324, 0.2486], ["V", "2i", 0.4201, 0.8445, 0.498], ["F", "2i", 0.022, 0.7313, 0.6288], ["F", "2i", 0.0524, 0.4218, 0.8848], ["F", "2i", 0.1155, 0.5549, 0.3862], ["F", "2i", 0.1207, 0.8606, 0.1499], ["F", "2i", 0.1625, 0.005, 0.6139], ["F", "2i", 0.1704, 0.6867, 0.8557], ["F", "2i", 0.235, 0.1693, 0.13], ["F", "2i", 0.2593, 0.8384, 0.3621], ["F", "2i", 0.3144, 0.295, 0.6128], ["F", "2i", 0.3675, 0.4562, 0.1356], ["F", "2i", 0.3966, 0.1234, 0.4017], ["F", "2i", 0.4463, 0.3178, 0.8612], ["F", "2i", 0.4661, 0.5715, 0.6242]]}}, "notes_on_the_results": {"notes": ["DFT reaches this structure both by itself and after a learned potential has taken the relaxation's first steps. No distortion of lower symmetry was looked for, except any that an order of spins or orbitals brings, so the crystal may be unstable against one.", "Through its 6 F, each V shares a face with 0 to 1 V, edges with 1 to 3 V, and corners with 5 to 6 V (V–F–V 123 to 143°).", "No other structure of this formula was found to lie lower.", "The magnetic order is undecided, since the lowest states are too close to rank with confidence.", "Occupations of the d shells' natural orbitals, out of 1 for each spin, with U = 1 eV on V: V1, majority 0.99 × 2, 0.75, 0.14, 0.12 and minority 0.12, 0.10, 0.05, 0.04 × 2; V2, majority 1.00, 0.99 × 2, 0.11 × 2 and minority 0.10, 0.09, 0.04, 0.03 × 2; V3, majority 0.99 × 2, 0.63, 0.16, 0.13 and minority 0.13, 0.11, 0.07, 0.05, 0.04; V4, majority 0.99 × 2, 0.98, 0.12, 0.11 and minority 0.10 × 2, 0.04 × 2, 0.03. Other sites are left out.", "The electrons with a U may settle in several states, and this is the lowest that a search found in this cell.", "The band gap is direct, at the zone-boundary point k = (0, 0.5, 0.5). Both edges of the gap belong to the majority spin. Here k is in the reciprocal axes of the conventional cell."]}, "run_times": {"relaxation_and_ground_state": ["The learned potential PET-OMat, first guess at the structure, which DFT may not use (38 atoms): 9 s on 4 vCPUs (Intel Xeon).", "r²SCAN+U single point, 71 runs: from 10 s (38 atoms, 12 k-points, spin-polarised, light settings) to 2.1 min (76 atoms, 40 k-points, spin-polarised) on 16 vCPUs, summing to 54 min.", "r²SCAN+U search for the lowest filling of the orbitals, 3 runs (38 atoms, 8 k-points, spin-polarised, light settings): 20 s to 4.0 min each on 16 vCPUs (AMD EPYC), summing to 6.6 min.", "r²SCAN+U relaxation, 6 runs (spin-polarised): from 48 s (38 atoms, 32 k-points, 5 steps) to 3.1 min (76 atoms, 24 k-points, 6 steps) on 16 vCPUs, summing to 9.9 min.", "r²SCAN+U single point with band energies, 3 runs (38 atoms, 80 k-points, spin-polarised): from 52 s (bands at 15 k-points) to 2.2 min (bands at 179 k-points) on 16 vCPUs (AMD EPYC), summing to 4.3 min.", "Together these used 20 vCPU-hours."]}}